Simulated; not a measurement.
{"material": "amorphous Ba₂P₂O₇ on 4H-SiC", "family": "amorphous insulators on GaN and silicon carbide", "design": {"channel": "4H-SiC", "host": "P", "guest": "Ba", "share": 0.5, "nitrogen": 0}, "what": "one periodic stack of amorphous Ba₂P₂O₇ and 4H-SiC(0001), with two interfaces", "formula": "Ba18C120H24O75P18Si120", "method": "Quenched from the melt with the learned potential PET-MAD, and partly relaxed in r²SCAN with the channel's inner planes held. The barriers use this stack's line-up, HSE06 edges for the channel, and dielectric-dependent PBE0 edges for the vibrating glass. The channel is two mirrored halves, whose backs are capped with hydrogen and face each other across a gap.", "check_against_measurements": {"summary": "Barriers for holes were compared with 18 photoemission values from three groups, mostly of simple oxides on GaN. A change of insulator within one group's values was 0.63 eV off, against 1.03 eV for predicting no change, but among the metal oxides alone it was hardly better than predicting no change. Barriers for electrons failed the same check (1.6 eV off, no better than no change), and oxynitrides, the interface's own dipole and the other properties are unchecked.", "properties": {"barrier for holes": {"bar": "missed, with an error in a change of 0.63 eV, where 0.5 was allowed and predicting no change gives 1.03", "least_change_taken_as_resolved": "0.65 eV"}}, "failed": {"barrier for electrons": "an error in a change of 1.63 eV, against a bar of 0.50 and 1.60 for predicting no change"}}, "known_limit": "Against 12 measured cases on GaN and SiC, ten of this method's conduction edges were within about 0.8 eV, as often high as low. MgO's was about 3 eV too low, and that of an oxide of Al and Ti 1.5 eV too high. So a change in the barrier for electrons between insulators was no better than predicting none.", "caveats": ["By our own rule, a cell is partly crystallised if its cations' strongest Bragg peak is over half a perfect crystal's. Glassy ones have 0.15 to 0.4 of it, and some lie between.", "The hybrid's gaps of these glasses can miss those of real films by about 2 eV either way. Silica's is 9.9 eV against a measured 8.9 (Afanas'ev and Stesmans, 2000), and MgO's barriers on GaN are 2.3 eV for holes and 0.1 for electrons, against a measured 1.2 and 2.8 (Supardan and colleagues, 2019)."], "quench_ps": 13.8, "partly_crystallised": false, "strongest_bragg_peak_of_the_cations": 0.19, "barriers_ev": {"electrons": 2.214, "holes": 2.465}, "r2scan_gap_at_one_k_point_ev": 2.855, "largest_force_left_ev_angstrom": 0.258, "structure_from_learned_potential": {"lattice_angstrom": [[9.228, 5.328, 0.0], [-9.228, 5.328, 0.0], [0.0, 0.0, 50.291]], "sites_fractional": [["Si", 0.9986, 0.5082, 0.5446], ["Si", 0.1641, 0.8331, 0.5441], ["Si", 0.9942, 0.9996, 0.543], ["Si", 0.1707, 0.3357, 0.5451], ["Si", 0.3303, 0.6656, 0.5459], ["Si", 0.3314, 0.1702, 0.5456], ["Si", 0.5021, 0.5038, 0.5442], ["Si", 0.6661, 0.8372, 0.5433], ["Si", 0.5015, 0.0014, 0.5481], ["Si", 0.6674, 0.3336, 0.5458], ["Si", 0.8335, 0.6676, 0.5421], ["Si", 0.8304, 0.1651, 0.5444], ["C", 0.1657, 0.6689, 0.5317], ["C", 0.3326, 0.0025, 0.5345], ["C", 0.164, 0.1666, 0.5326], ["C", 0.3338, 0.5001, 0.5323], ["C", 0.4982, 0.8338, 0.5329], ["C", 0.4987, 0.3342, 0.533], ["C", 0.6674, 0.6701, 0.5321], ["C", 0.8318, 0.0022, 0.5306], ["C", 0.6663, 0.1663, 0.5327], ["C", 0.8319, 0.5007, 0.5312], ["C", 1.0, 0.8365, 0.5314], ["C", 0.0008, 0.3372, 0.535], ["Si", 0.1666, 0.6672, 0.4947], ["Si", 0.3337, 0.0006, 0.4957], ["Si", 0.1666, 0.1668, 0.4947], ["Si", 0.3333, 0.4999, 0.4949], ["Si", 0.4995, 0.8338, 0.4953], ["Si", 0.4995, 0.3331, 0.4952], ["Si", 0.6663, 0.667, 0.4944], ["Si", 0.8325, 0.0004, 0.4939], ["Si", 0.6663, 0.166, 0.4953], ["Si", 0.8331, 0.4997, 0.4944], ["Si", 0.0004, 0.834, 0.4941], ["Si", 0.0001, 0.3344, 0.4954], ["C", 0.1667, 0.5, 0.4824], ["C", 0.3333, 0.8333, 0.4824], ["C", 0.1667, 1.0, 0.4824], ["C", 0.3333, 0.3333, 0.4824], ["C", 0.5, 0.6667, 0.4824], ["C", 0.5, 0.1667, 0.4824], ["C", 0.6667, 0.5, 0.4824], ["C", 0.8333, 0.8333, 0.4824], ["C", 0.6667, 1.0, 0.4824], ["C", 0.8333, 0.3333, 0.4824], ["C", 0.0, 0.6667, 0.4824], ["C", 0.0, 0.1667, 0.4824], ["Si", 0.1667, 0.5, 0.4448], ["Si", 0.3333, 0.8333, 0.4448], ["Si", 0.1667, 1.0, 0.4448], ["Si", 0.3333, 0.3333, 0.4448], ["Si", 0.5, 0.6667, 0.4448], ["Si", 0.5, 0.1667, 0.4448], ["Si", 0.6667, 0.5, 0.4448], ["Si", 0.8333, 0.8333, 0.4448], ["Si", 0.6667, 1.0, 0.4448], ["Si", 0.8333, 0.3333, 0.4448], ["Si", 0.0, 0.6667, 0.4448], ["Si", 0.0, 0.1667, 0.4448], ["C", 0.1667, 0.6667, 0.4322], ["C", 0.3333, 0.0, 0.4322], ["C", 0.1667, 0.1667, 0.4322], ["C", 0.3333, 0.5, 0.4322], ["C", 0.5, 0.8333, 0.4322], ["C", 0.5, 0.3333, 0.4322], ["C", 0.6667, 0.6667, 0.4322], ["C", 0.8333, 0.0, 0.4322], ["C", 0.6667, 0.1667, 0.4322], ["C", 0.8333, 0.5, 0.4322], ["C", 0.0, 0.8333, 0.4322], ["C", 0.0, 0.3333, 0.4322], ["Si", 0.1667, 0.6667, 0.3947], ["Si", 0.3333, 0.0, 0.3947], ["Si", 0.1667, 0.1667, 0.3947], ["Si", 0.3333, 0.5, 0.3947], ["Si", 0.5, 0.8333, 0.3947], ["Si", 0.5, 0.3333, 0.3947], ["Si", 0.6667, 0.6667, 0.3947], ["Si", 0.8333, 0.0, 0.3947], ["Si", 0.6667, 0.1667, 0.3947], ["Si", 0.8333, 0.5, 0.3947], ["Si", 0.0, 0.8333, 0.3947], ["Si", 0.0, 0.3333, 0.3947], ["C", 1.0, 0.5, 0.3823], ["C", 0.1667, 0.8333, 0.3823], ["C", 0.0, 0.0, 0.3823], ["C", 0.1667, 0.3333, 0.3823], ["C", 0.3333, 0.6667, 0.3823], ["C", 0.3333, 0.1667, 0.3823], ["C", 0.5, 0.5, 0.3823], ["C", 0.6667, 0.8333, 0.3823], ["C", 0.5, 1.0, 0.3823], ["C", 0.6667, 0.3333, 0.3823], ["C", 0.8333, 0.6667, 0.3823], ["C", 0.8333, 0.1667, 0.3823], ["Si", 1.0, 0.5, 0.3446], ["Si", 0.1667, 0.8333, 0.3446], ["Si", 0.0, 0.0, 0.3446], ["Si", 0.1667, 0.3333, 0.3446], ["Si", 0.3333, 0.6667, 0.3446], ["Si", 0.3333, 0.1667, 0.3446], ["Si", 0.5, 0.5, 0.3446], ["Si", 0.6667, 0.8333, 0.3446], ["Si", 0.5, 1.0, 0.3446], ["Si", 0.6667, 0.3333, 0.3446], ["Si", 0.8333, 0.6667, 0.3446], ["Si", 0.8333, 0.1667, 0.3446], ["C", 0.1667, 0.6667, 0.3321], ["C", 0.3333, 0.0, 0.3321], ["C", 0.1667, 0.1667, 0.3321], ["C", 0.3333, 0.5, 0.3321], ["C", 0.5, 0.8333, 0.3321], ["C", 0.5, 0.3333, 0.3321], ["C", 0.6667, 0.6667, 0.3321], ["C", 0.8333, 0.0, 0.3321], ["C", 0.6667, 0.1667, 0.3321], ["C", 0.8333, 0.5, 0.3321], ["C", 0.0, 0.8333, 0.3321], ["C", 0.0, 0.3333, 0.3321], ["H", 0.1667, 0.6667, 0.3108], ["H", 0.3333, 0.0, 0.3108], ["H", 0.1667, 0.1667, 0.3108], ["H", 0.3333, 0.5, 0.3108], ["H", 0.5, 0.8333, 0.3108], ["H", 0.5, 0.3333, 0.3108], ["H", 0.6667, 0.6667, 0.3108], ["H", 0.8333, 0.0, 0.3108], ["H", 0.6667, 0.1667, 0.3108], ["H", 0.8333, 0.5, 0.3108], ["H", 0.0, 0.8333, 0.3108], ["H", 0.0, 0.3333, 0.3108], ["Si", 0.0018, 0.5021, 0.9979], ["Si", 0.1649, 0.8318, 0.0028], ["Si", 0.0002, 0.9991, 0.0019], ["Si", 0.1642, 0.3322, 0.9979], ["Si", 0.334, 0.6675, 0.9972], ["Si", 0.3347, 0.1683, 0.0019], ["Si", 0.5034, 0.5011, 0.9987], ["Si", 0.6675, 0.8347, 0.9976], ["Si", 0.5006, 0.0009, 0.0017], ["Si", 0.6622, 0.3307, 0.0024], ["Si", 0.8331, 0.6686, 0.0014], ["Si", 0.8345, 0.1722, 0.9976], ["C", 0.1676, 0.667, 0.0121], ["C", 0.3326, 0.9997, 0.0131], ["C", 0.1671, 0.1661, 0.0121], ["C", 0.3336, 0.5004, 0.011], ["C", 0.5005, 0.8341, 0.0113], ["C", 0.4986, 0.3333, 0.0137], ["C", 0.668, 0.6695, 0.0121], ["C", 0.8345, 0.0033, 0.0113], ["C", 0.667, 0.1666, 0.013], ["C", 0.8315, 0.4996, 0.0116], ["C", 0.9993, 0.8329, 0.0142], ["C", 0.9998, 0.3354, 0.0116], ["Si", 0.1671, 0.6658, 0.0498], ["Si", 0.3333, 0.9998, 0.0508], ["Si", 0.1668, 0.1673, 0.0501], ["Si", 0.3331, 0.5004, 0.0489], ["Si", 0.5001, 0.8328, 0.0494], ["Si", 0.4995, 0.3338, 0.0507], ["Si", 0.6665, 0.6674, 0.0497], ["Si", 0.8333, 0.0009, 0.0494], ["Si", 0.6674, 0.1665, 0.0504], ["Si", 0.8331, 0.4998, 0.0499], ["Si", 0.9994, 0.8331, 0.0512], ["Si", 0.0002, 0.3339, 0.0492], ["C", 0.1667, 0.5, 0.0625], ["C", 0.3333, 0.8333, 0.0625], ["C", 0.1667, 1.0, 0.0625], ["C", 0.3333, 0.3333, 0.0625], ["C", 0.5, 0.6667, 0.0625], ["C", 0.5, 0.1667, 0.0625], ["C", 0.6667, 0.5, 0.0625], ["C", 0.8333, 0.8333, 0.0625], ["C", 0.6667, 1.0, 0.0625], ["C", 0.8333, 0.3333, 0.0625], ["C", 0.0, 0.6667, 0.0625], ["C", 0.0, 0.1667, 0.0625], ["Si", 0.1667, 0.5, 0.1001], ["Si", 0.3333, 0.8333, 0.1001], ["Si", 0.1667, 1.0, 0.1001], ["Si", 0.3333, 0.3333, 0.1001], ["Si", 0.5, 0.6667, 0.1001], ["Si", 0.5, 0.1667, 0.1001], ["Si", 0.6667, 0.5, 0.1001], ["Si", 0.8333, 0.8333, 0.1001], ["Si", 0.6667, 1.0, 0.1001], ["Si", 0.8333, 0.3333, 0.1001], ["Si", 0.0, 0.6667, 0.1001], ["Si", 0.0, 0.1667, 0.1001], ["C", 0.1667, 0.6667, 0.1127], ["C", 0.3333, 0.0, 0.1127], ["C", 0.1667, 0.1667, 0.1127], ["C", 0.3333, 0.5, 0.1127], ["C", 0.5, 0.8333, 0.1127], ["C", 0.5, 0.3333, 0.1127], ["C", 0.6667, 0.6667, 0.1127], ["C", 0.8333, 0.0, 0.1127], ["C", 0.6667, 0.1667, 0.1127], ["C", 0.8333, 0.5, 0.1127], ["C", 0.0, 0.8333, 0.1127], ["C", 0.0, 0.3333, 0.1127], ["Si", 0.1667, 0.6667, 0.1502], ["Si", 0.3333, 0.0, 0.1502], ["Si", 0.1667, 0.1667, 0.1502], ["Si", 0.3333, 0.5, 0.1502], ["Si", 0.5, 0.8333, 0.1502], ["Si", 0.5, 0.3333, 0.1502], ["Si", 0.6667, 0.6667, 0.1502], ["Si", 0.8333, 0.0, 0.1502], ["Si", 0.6667, 0.1667, 0.1502], ["Si", 0.8333, 0.5, 0.1502], ["Si", 0.0, 0.8333, 0.1502], ["Si", 0.0, 0.3333, 0.1502], ["C", 1.0, 0.5, 0.1626], ["C", 0.1667, 0.8333, 0.1626], ["C", 0.0, 0.0, 0.1626], ["C", 0.1667, 0.3333, 0.1626], ["C", 0.3333, 0.6667, 0.1626], ["C", 0.3333, 0.1667, 0.1626], ["C", 0.5, 0.5, 0.1626], ["C", 0.6667, 0.8333, 0.1626], ["C", 0.5, 1.0, 0.1626], ["C", 0.6667, 0.3333, 0.1626], ["C", 0.8333, 0.6667, 0.1626], ["C", 0.8333, 0.1667, 0.1626], ["Si", 1.0, 0.5, 0.2003], ["Si", 0.1667, 0.8333, 0.2003], ["Si", 0.0, 0.0, 0.2003], ["Si", 0.1667, 0.3333, 0.2003], ["Si", 0.3333, 0.6667, 0.2003], ["Si", 0.3333, 0.1667, 0.2003], ["Si", 0.5, 0.5, 0.2003], ["Si", 0.6667, 0.8333, 0.2003], ["Si", 0.5, 1.0, 0.2003], ["Si", 0.6667, 0.3333, 0.2003], ["Si", 0.8333, 0.6667, 0.2003], ["Si", 0.8333, 0.1667, 0.2003], ["C", 0.1667, 0.6667, 0.2128], ["C", 0.3333, 0.0, 0.2128], ["C", 0.1667, 0.1667, 0.2128], ["C", 0.3333, 0.5, 0.2128], ["C", 0.5, 0.8333, 0.2128], ["C", 0.5, 0.3333, 0.2128], ["C", 0.6667, 0.6667, 0.2128], ["C", 0.8333, 0.0, 0.2128], ["C", 0.6667, 0.1667, 0.2128], ["C", 0.8333, 0.5, 0.2128], ["C", 0.0, 0.8333, 0.2128], ["C", 0.0, 0.3333, 0.2128], ["H", 0.1667, 0.6667, 0.2341], ["H", 0.3333, 0.0, 0.2341], ["H", 0.1667, 0.1667, 0.2341], ["H", 0.3333, 0.5, 0.2341], ["H", 0.5, 0.8333, 0.2341], ["H", 0.5, 0.3333, 0.2341], ["H", 0.6667, 0.6667, 0.2341], ["H", 0.8333, 0.0, 0.2341], ["H", 0.6667, 0.1667, 0.2341], ["H", 0.8333, 0.5, 0.2341], ["H", 0.0, 0.8333, 0.2341], ["H", 0.0, 0.3333, 0.2341], ["O", 0.2561, 0.609, 0.6596], ["P", 0.1326, 0.7829, 0.7202], ["O", 0.5055, 0.0017, 0.5794], ["P", 0.2469, 0.2528, 0.5976], ["O", 0.7257, 0.8923, 0.6957], ["Ba", 0.057, 0.1978, 0.6652], ["O", 0.0564, 0.6247, 0.875], ["O", 0.0435, 0.8967, 0.6653], ["O", 0.6327, 0.3008, 0.9687], ["O", 0.0117, 0.8524, 0.8017], ["O", 0.8232, 0.9886, 0.6186], ["O", 0.3736, 0.3782, 0.6138], ["P", 0.8006, 0.0206, 0.7153], ["O", 0.7419, 0.9728, 0.7442], ["O", 0.3158, 0.1844, 0.5789], ["O", 0.319, 0.529, 0.8154], ["P", 0.5689, 0.9783, 0.8675], ["P", 0.0915, 0.532, 0.6618], ["O", 0.1581, 0.644, 0.8204], ["O", 0.1412, 0.1565, 0.6173], ["O", 0.9988, 0.5148, 0.9664], ["O", 0.1053, 0.0725, 0.8317], ["O", 0.0049, 0.9715, 0.9681], ["O", 0.8815, 0.9976, 0.803], ["O", 0.7326, 0.5166, 0.757], ["P", 0.4916, 0.3542, 0.6817], ["O", 0.6399, 0.3423, 0.8271], ["O", 0.6812, 0.0069, 0.8891], ["Ba", 0.7774, 0.7312, 0.6509], ["O", 0.2177, 0.57, 0.9032], ["O", 0.5177, 0.5247, 0.5765], ["O", 0.586, 0.524, 0.6815], ["O", 0.0351, 0.4419, 0.687], ["O", 0.9751, 0.3619, 0.8886], ["Ba", 0.9458, 0.2228, 0.767], ["O", 0.855, 0.6771, 0.5748], ["O", 0.1244, 0.1087, 0.7818], ["O", 0.5209, 0.493, 0.9676], ["P", 0.9868, 0.6759, 0.5888], ["O", 0.5355, 0.2907, 0.659], ["Ba", 0.4292, 0.6254, 0.7033], ["P", 0.0057, 0.8337, 0.9567], ["O", 0.1757, 0.4836, 0.8561], ["O", 0.3283, 0.316, 0.6826], ["O", 0.7942, 0.156, 0.7075], ["O", 0.9911, 0.5395, 0.5775], ["P", 0.1763, 0.513, 0.8242], ["O", 0.6215, 0.5808, 0.7944], ["P", 0.6026, 0.1845, 0.8254], ["P", 0.0308, 0.0055, 0.8046], ["P", 0.1782, 0.5753, 0.751], ["O", 0.4912, 0.0254, 0.9679], ["O", 0.05, 0.6629, 0.6646], ["P", 0.5941, 0.521, 0.7654], ["O", 0.2651, 0.8979, 0.6453], ["O", 0.1451, 0.8398, 0.9689], ["O", 0.358, 0.165, 0.9681], ["Ba", 0.2723, 0.1793, 0.7323], ["O", 0.968, 0.0677, 0.7173], ["O", 0.3337, 0.6763, 0.9652], ["O", 0.6722, 0.838, 0.9659], ["O", 0.0426, 0.3756, 0.8136], ["Ba", 0.7976, 0.4061, 0.7126], ["O", 0.8217, 0.1777, 0.9657], ["O", 0.5793, 0.6311, 0.7476], ["O", 0.9717, 0.6962, 0.7151], ["O", 0.6946, 0.8607, 0.5764], ["O", 0.8343, 0.1356, 0.5778], ["Ba", 0.8785, 0.8194, 0.7492], ["O", 0.9654, 0.9945, 0.5762], ["Ba", 0.7147, 0.2985, 0.6221], ["O", 0.9711, 0.6805, 0.6175], ["O", 0.5821, 0.8964, 0.8441], ["Ba", 0.2069, 0.876, 0.8429], ["Ba", 0.8198, 0.0044, 0.9326], ["O", 0.5026, 0.1674, 0.9273], ["P", 0.1012, 0.5138, 0.8816], ["O", 0.4586, 0.3695, 0.7651], ["Ba", 0.3793, 0.3177, 0.8135], ["Ba", 0.5393, 0.7884, 0.7937], ["P", 0.8304, 0.9952, 0.5892], ["Ba", 0.8763, 0.545, 0.8022], ["O", 0.6763, 0.3382, 0.5768], ["O", 0.2969, 0.6827, 0.7686], ["O", 0.2197, 0.8662, 0.6941], ["P", 0.1451, 0.8372, 0.6647], ["O", 0.648, 0.5041, 0.6171], ["O", 0.5266, 0.6486, 0.6204], ["O", 0.2012, 0.4552, 0.7399], ["O", 0.7103, 0.1667, 0.808], ["O", 0.1958, 0.6777, 0.7244], ["O", 0.1297, 0.8096, 0.5771], ["Ba", 0.3003, 0.8183, 0.9266], ["P", 0.526, 0.5221, 0.6075], ["O", 0.416, 0.9229, 0.8778], ["O", 0.1715, 0.8951, 0.7414], ["Ba", 0.3972, 0.8027, 0.6163], ["O", 0.3135, 0.6493, 0.5769], ["O", 0.0078, 0.438, 0.6382], ["P", 0.4954, 0.1665, 0.9566], ["O", 0.1553, 0.3102, 0.9665], ["O", 0.6283, 0.1446, 0.8559], ["O", 0.1837, 0.3232, 0.5782], ["O", 0.0202, 0.5127, 0.7601], ["Ba", 0.8412, 0.3946, 0.9306], ["O", 0.0143, 0.8377, 0.9273], ["Ba", 0.8944, 0.1534, 0.8463], ["O", 0.5182, 0.3, 0.7087], ["O", 0.868, 0.6976, 0.9678], ["O", 0.442, 0.0852, 0.8194], ["Ba", 0.3401, 0.4663, 0.9359]]}, "structure_after_r2scan": {"lattice_angstrom": [[9.228, 5.328, 0.0], [-9.228, 5.328, 0.0], [0.0, 0.0, 50.291]], "sites_fractional": [["Si", 0.9989, 0.5055, 0.5446], ["Si", 0.1642, 0.8314, 0.5444], ["Si", 0.9944, 0.9981, 0.543], ["Si", 0.1708, 0.3341, 0.5454], ["Si", 0.3309, 0.6642, 0.5462], ["Si", 0.332, 0.1688, 0.5454], ["Si", 0.5026, 0.5015, 0.5445], ["Si", 0.6657, 0.8356, 0.5433], ["Si", 0.5008, 0.9992, 0.548], ["Si", 0.6681, 0.3315, 0.5461], ["Si", 0.8338, 0.6659, 0.5426], ["Si", 0.8302, 0.1634, 0.5445], ["C", 0.166, 0.6673, 0.532], ["C", 0.3321, 0.0008, 0.5345], ["C", 0.1641, 0.1653, 0.5326], ["C", 0.3343, 0.4987, 0.5326], ["C", 0.4981, 0.832, 0.5329], ["C", 0.4996, 0.3329, 0.5331], ["C", 0.6677, 0.6684, 0.5324], ["C", 0.8319, 0.0008, 0.5307], ["C", 0.6662, 0.1646, 0.5328], ["C", 0.8323, 0.4995, 0.5314], ["C", 0.9999, 0.835, 0.5316], ["C", 0.0009, 0.3352, 0.5351], ["Si", 0.1667, 0.667, 0.4949], ["Si", 0.3334, 0.0001, 0.4957], ["Si", 0.1666, 0.1665, 0.4948], ["Si", 0.3335, 0.4996, 0.4951], ["Si", 0.4995, 0.8333, 0.4954], ["Si", 0.4997, 0.3329, 0.4953], ["Si", 0.6665, 0.6667, 0.4946], ["Si", 0.8324, 0.0002, 0.494], ["Si", 0.6663, 0.1657, 0.4954], ["Si", 0.833, 0.4995, 0.4945], ["Si", 0.0004, 0.8338, 0.4943], ["Si", 0.0001, 0.334, 0.4955], ["C", 0.1667, 0.5, 0.4824], ["C", 0.3333, 0.8333, 0.4824], ["C", 0.1667, 1.0, 0.4824], ["C", 0.3333, 0.3333, 0.4824], ["C", 0.5, 0.6667, 0.4824], ["C", 0.5, 0.1667, 0.4824], ["C", 0.6667, 0.5, 0.4824], ["C", 0.8333, 0.8333, 0.4824], ["C", 0.6667, 1.0, 0.4824], ["C", 0.8333, 0.3333, 0.4824], ["C", 0.0, 0.6667, 0.4824], ["C", 0.0, 0.1667, 0.4824], ["Si", 0.1667, 0.5, 0.4448], ["Si", 0.3333, 0.8333, 0.4448], ["Si", 0.1667, 1.0, 0.4448], ["Si", 0.3333, 0.3333, 0.4448], ["Si", 0.5, 0.6667, 0.4448], ["Si", 0.5, 0.1667, 0.4448], ["Si", 0.6667, 0.5, 0.4448], ["Si", 0.8333, 0.8333, 0.4448], ["Si", 0.6667, 1.0, 0.4448], ["Si", 0.8333, 0.3333, 0.4448], ["Si", 0.0, 0.6667, 0.4448], ["Si", 0.0, 0.1667, 0.4448], ["C", 0.1667, 0.6667, 0.4322], ["C", 0.3333, 0.0, 0.4322], ["C", 0.1667, 0.1667, 0.4322], ["C", 0.3333, 0.5, 0.4322], ["C", 0.5, 0.8333, 0.4322], ["C", 0.5, 0.3333, 0.4322], ["C", 0.6667, 0.6667, 0.4322], ["C", 0.8333, 0.0, 0.4322], ["C", 0.6667, 0.1667, 0.4322], ["C", 0.8333, 0.5, 0.4322], ["C", 0.0, 0.8333, 0.4322], ["C", 0.0, 0.3333, 0.4322], ["Si", 0.1667, 0.6667, 0.3947], ["Si", 0.3333, 0.0, 0.3947], ["Si", 0.1667, 0.1667, 0.3947], ["Si", 0.3333, 0.5, 0.3947], ["Si", 0.5, 0.8333, 0.3947], ["Si", 0.5, 0.3333, 0.3947], ["Si", 0.6667, 0.6667, 0.3947], ["Si", 0.8333, 0.0, 0.3947], ["Si", 0.6667, 0.1667, 0.3947], ["Si", 0.8333, 0.5, 0.3947], ["Si", 0.0, 0.8333, 0.3947], ["Si", 0.0, 0.3333, 0.3947], ["C", 1.0, 0.5, 0.3823], ["C", 0.1667, 0.8333, 0.3823], ["C", 0.0, 0.0, 0.3823], ["C", 0.1667, 0.3333, 0.3823], ["C", 0.3333, 0.6667, 0.3823], ["C", 0.3333, 0.1667, 0.3823], ["C", 0.5, 0.5, 0.3823], ["C", 0.6667, 0.8333, 0.3823], ["C", 0.5, 1.0, 0.3823], ["C", 0.6667, 0.3333, 0.3823], ["C", 0.8333, 0.6667, 0.3823], ["C", 0.8333, 0.1667, 0.3823], ["Si", 1.0, 0.5, 0.3446], ["Si", 0.1667, 0.8333, 0.3446], ["Si", 0.0, 0.0, 0.3446], ["Si", 0.1667, 0.3333, 0.3446], ["Si", 0.3333, 0.6667, 0.3446], ["Si", 0.3333, 0.1667, 0.3446], ["Si", 0.5, 0.5, 0.3446], ["Si", 0.6667, 0.8333, 0.3446], ["Si", 0.5, 1.0, 0.3446], ["Si", 0.6667, 0.3333, 0.3446], ["Si", 0.8333, 0.6667, 0.3446], ["Si", 0.8333, 0.1667, 0.3446], ["C", 0.1667, 0.6667, 0.3321], ["C", 0.3333, 0.0, 0.3321], ["C", 0.1667, 0.1667, 0.3321], ["C", 0.3333, 0.5, 0.3321], ["C", 0.5, 0.8333, 0.3321], ["C", 0.5, 0.3333, 0.3321], ["C", 0.6667, 0.6667, 0.3321], ["C", 0.8333, 0.0, 0.3321], ["C", 0.6667, 0.1667, 0.3321], ["C", 0.8333, 0.5, 0.3321], ["C", 0.0, 0.8333, 0.3321], ["C", 0.0, 0.3333, 0.3321], ["H", 0.1667, 0.6667, 0.3108], ["H", 0.3333, 0.0, 0.3108], ["H", 0.1667, 0.1667, 0.3108], ["H", 0.3333, 0.5, 0.3108], ["H", 0.5, 0.8333, 0.3108], ["H", 0.5, 0.3333, 0.3108], ["H", 0.6667, 0.6667, 0.3108], ["H", 0.8333, 0.0, 0.3108], ["H", 0.6667, 0.1667, 0.3108], ["H", 0.8333, 0.5, 0.3108], ["H", 0.0, 0.8333, 0.3108], ["H", 0.0, 0.3333, 0.3108], ["Si", 0.0018, 0.5015, 0.9983], ["Si", 0.165, 0.8312, 0.0032], ["Si", 0.0005, 0.9983, 0.0021], ["Si", 0.1643, 0.332, 0.9978], ["Si", 0.3335, 0.6673, 0.9977], ["Si", 0.3349, 0.1678, 0.0018], ["Si", 0.5019, 0.5001, 0.9986], ["Si", 0.6665, 0.8333, 0.9979], ["Si", 0.5004, 0.0005, 0.0018], ["Si", 0.6624, 0.3303, 0.002], ["Si", 0.8329, 0.6678, 0.0015], ["Si", 0.8346, 0.1706, 0.998], ["C", 0.1675, 0.6666, 0.0124], ["C", 0.3324, 0.9992, 0.0132], ["C", 0.1674, 0.1659, 0.012], ["C", 0.3332, 0.5001, 0.0111], ["C", 0.5003, 0.8338, 0.0115], ["C", 0.499, 0.333, 0.0135], ["C", 0.6673, 0.6681, 0.0121], ["C", 0.8344, 0.0018, 0.0113], ["C", 0.6671, 0.1663, 0.0129], ["C", 0.8313, 0.4989, 0.0115], ["C", 0.9992, 0.8321, 0.0144], ["C", 0.0, 0.3346, 0.0117], ["Si", 0.1671, 0.6657, 0.0499], ["Si", 0.3333, 0.9997, 0.0507], ["Si", 0.1669, 0.1672, 0.05], ["Si", 0.333, 0.5002, 0.0489], ["Si", 0.5, 0.8329, 0.0495], ["Si", 0.4996, 0.3337, 0.0505], ["Si", 0.6664, 0.6669, 0.0496], ["Si", 0.8333, 0.0006, 0.0494], ["Si", 0.6674, 0.1665, 0.0503], ["Si", 0.8327, 0.4994, 0.0499], ["Si", 0.9993, 0.8329, 0.0512], ["Si", 0.0003, 0.3338, 0.0492], ["C", 0.1667, 0.5, 0.0625], ["C", 0.3333, 0.8333, 0.0625], ["C", 0.1667, 1.0, 0.0625], ["C", 0.3333, 0.3333, 0.0625], ["C", 0.5, 0.6667, 0.0625], ["C", 0.5, 0.1667, 0.0625], ["C", 0.6667, 0.5, 0.0625], ["C", 0.8333, 0.8333, 0.0625], ["C", 0.6667, 1.0, 0.0625], ["C", 0.8333, 0.3333, 0.0625], ["C", 0.0, 0.6667, 0.0625], ["C", 0.0, 0.1667, 0.0625], ["Si", 0.1667, 0.5, 0.1001], ["Si", 0.3333, 0.8333, 0.1001], ["Si", 0.1667, 1.0, 0.1001], ["Si", 0.3333, 0.3333, 0.1001], ["Si", 0.5, 0.6667, 0.1001], ["Si", 0.5, 0.1667, 0.1001], ["Si", 0.6667, 0.5, 0.1001], ["Si", 0.8333, 0.8333, 0.1001], ["Si", 0.6667, 1.0, 0.1001], ["Si", 0.8333, 0.3333, 0.1001], ["Si", 0.0, 0.6667, 0.1001], ["Si", 0.0, 0.1667, 0.1001], ["C", 0.1667, 0.6667, 0.1127], ["C", 0.3333, 0.0, 0.1127], ["C", 0.1667, 0.1667, 0.1127], ["C", 0.3333, 0.5, 0.1127], ["C", 0.5, 0.8333, 0.1127], ["C", 0.5, 0.3333, 0.1127], ["C", 0.6667, 0.6667, 0.1127], ["C", 0.8333, 0.0, 0.1127], ["C", 0.6667, 0.1667, 0.1127], ["C", 0.8333, 0.5, 0.1127], ["C", 0.0, 0.8333, 0.1127], ["C", 0.0, 0.3333, 0.1127], ["Si", 0.1667, 0.6667, 0.1502], ["Si", 0.3333, 0.0, 0.1502], ["Si", 0.1667, 0.1667, 0.1502], ["Si", 0.3333, 0.5, 0.1502], ["Si", 0.5, 0.8333, 0.1502], ["Si", 0.5, 0.3333, 0.1502], ["Si", 0.6667, 0.6667, 0.1502], ["Si", 0.8333, 0.0, 0.1502], ["Si", 0.6667, 0.1667, 0.1502], ["Si", 0.8333, 0.5, 0.1502], ["Si", 0.0, 0.8333, 0.1502], ["Si", 0.0, 0.3333, 0.1502], ["C", 1.0, 0.5, 0.1626], ["C", 0.1667, 0.8333, 0.1626], ["C", 0.0, 0.0, 0.1626], ["C", 0.1667, 0.3333, 0.1626], ["C", 0.3333, 0.6667, 0.1626], ["C", 0.3333, 0.1667, 0.1626], ["C", 0.5, 0.5, 0.1626], ["C", 0.6667, 0.8333, 0.1626], ["C", 0.5, 1.0, 0.1626], ["C", 0.6667, 0.3333, 0.1626], ["C", 0.8333, 0.6667, 0.1626], ["C", 0.8333, 0.1667, 0.1626], ["Si", 1.0, 0.5, 0.2003], ["Si", 0.1667, 0.8333, 0.2003], ["Si", 0.0, 0.0, 0.2003], ["Si", 0.1667, 0.3333, 0.2003], ["Si", 0.3333, 0.6667, 0.2003], ["Si", 0.3333, 0.1667, 0.2003], ["Si", 0.5, 0.5, 0.2003], ["Si", 0.6667, 0.8333, 0.2003], ["Si", 0.5, 1.0, 0.2003], ["Si", 0.6667, 0.3333, 0.2003], ["Si", 0.8333, 0.6667, 0.2003], ["Si", 0.8333, 0.1667, 0.2003], ["C", 0.1667, 0.6667, 0.2128], ["C", 0.3333, 0.0, 0.2128], ["C", 0.1667, 0.1667, 0.2128], ["C", 0.3333, 0.5, 0.2128], ["C", 0.5, 0.8333, 0.2128], ["C", 0.5, 0.3333, 0.2128], ["C", 0.6667, 0.6667, 0.2128], ["C", 0.8333, 0.0, 0.2128], ["C", 0.6667, 0.1667, 0.2128], ["C", 0.8333, 0.5, 0.2128], ["C", 0.0, 0.8333, 0.2128], ["C", 0.0, 0.3333, 0.2128], ["H", 0.1667, 0.6667, 0.2341], ["H", 0.3333, 0.0, 0.2341], ["H", 0.1667, 0.1667, 0.2341], ["H", 0.3333, 0.5, 0.2341], ["H", 0.5, 0.8333, 0.2341], ["H", 0.5, 0.3333, 0.2341], ["H", 0.6667, 0.6667, 0.2341], ["H", 0.8333, 0.0, 0.2341], ["H", 0.6667, 0.1667, 0.2341], ["H", 0.8333, 0.5, 0.2341], ["H", 0.0, 0.8333, 0.2341], ["H", 0.0, 0.3333, 0.2341], ["O", 0.2872, 0.5981, 0.6632], ["P", 0.1606, 0.7476, 0.7233], ["O", 0.5028, 0.9958, 0.5792], ["P", 0.2472, 0.2486, 0.5975], ["O", 0.7478, 0.8869, 0.6957], ["Ba", 0.096, 0.1826, 0.6667], ["O", 0.0296, 0.5819, 0.866], ["O", 0.0459, 0.8519, 0.6712], ["O", 0.6338, 0.3002, 0.9681], ["O", 0.0252, 0.816, 0.8034], ["O", 0.8235, 0.9836, 0.6186], ["O", 0.3725, 0.3737, 0.6141], ["P", 0.8218, 0.9901, 0.7193], ["O", 0.7531, 0.914, 0.7462], ["O", 0.3171, 0.1823, 0.5788], ["O", 0.3615, 0.5082, 0.8235], ["P", 0.5751, 0.9391, 0.8688], ["P", 0.1232, 0.509, 0.6621], ["O", 0.1884, 0.608, 0.8197], ["O", 0.1441, 0.1483, 0.6172], ["O", 0.001, 0.5152, 0.9668], ["O", 0.1216, 0.0348, 0.8335], ["O", 0.0072, 0.9702, 0.9683], ["O", 0.8954, 0.9606, 0.8056], ["O", 0.7593, 0.4715, 0.761], ["P", 0.5301, 0.3513, 0.6841], ["O", 0.6459, 0.3123, 0.8332], ["O", 0.6844, 0.961, 0.8905], ["Ba", 0.7853, 0.7271, 0.6501], ["O", 0.1564, 0.554, 0.9065], ["O", 0.5206, 0.5177, 0.5769], ["O", 0.5974, 0.5195, 0.6818], ["O", 0.0572, 0.4036, 0.6855], ["O", 0.9646, 0.3305, 0.884], ["Ba", 0.9616, 0.1882, 0.7697], ["O", 0.8568, 0.6739, 0.5756], ["O", 0.1366, 0.0708, 0.7835], ["O", 0.5136, 0.4915, 0.9673], ["P", 0.9887, 0.6715, 0.5891], ["O", 0.6116, 0.3028, 0.6654], ["Ba", 0.4731, 0.6325, 0.7084], ["P", 0.0071, 0.832, 0.957], ["O", 0.2055, 0.4847, 0.8616], ["O", 0.3614, 0.2787, 0.6811], ["O", 0.8181, 0.1325, 0.7185], ["O", 0.9919, 0.535, 0.5777], ["P", 0.2124, 0.4865, 0.8288], ["O", 0.6465, 0.5399, 0.7973], ["P", 0.6221, 0.1608, 0.8291], ["P", 0.0451, 0.9692, 0.8066], ["P", 0.2065, 0.534, 0.7535], ["O", 0.4913, 0.0248, 0.968], ["O", 0.0627, 0.6259, 0.6659], ["P", 0.622, 0.479, 0.7683], ["O", 0.2669, 0.8709, 0.6476], ["O", 0.1456, 0.8378, 0.9692], ["O", 0.3592, 0.1641, 0.968], ["Ba", 0.299, 0.1573, 0.7335], ["O", 0.9867, 0.0331, 0.721], ["O", 0.333, 0.6767, 0.9656], ["O", 0.6685, 0.8347, 0.9662], ["O", 0.0892, 0.3377, 0.8198], ["Ba", 0.8225, 0.3755, 0.7128], ["O", 0.824, 0.1746, 0.966], ["O", 0.6106, 0.59, 0.7503], ["O", 0.9991, 0.658, 0.7198], ["O", 0.6941, 0.859, 0.5765], ["O", 0.8351, 0.1338, 0.578], ["Ba", 0.9071, 0.7827, 0.7522], ["O", 0.965, 0.9915, 0.5763], ["Ba", 0.7651, 0.3279, 0.6212], ["O", 0.9714, 0.6669, 0.618], ["O", 0.5893, 0.8624, 0.8447], ["Ba", 0.2296, 0.8414, 0.8407], ["Ba", 0.8265, 0.9966, 0.934], ["O", 0.4995, 0.1611, 0.927], ["P", 0.0818, 0.4895, 0.8798], ["O", 0.4832, 0.3293, 0.7683], ["Ba", 0.3912, 0.2816, 0.8159], ["Ba", 0.5719, 0.7466, 0.7963], ["P", 0.8305, 0.9926, 0.5892], ["Ba", 0.8934, 0.5005, 0.8082], ["O", 0.68, 0.3344, 0.5771], ["O", 0.3361, 0.6364, 0.7697], ["O", 0.2376, 0.8238, 0.6961], ["P", 0.1521, 0.7994, 0.6678], ["O", 0.6447, 0.49, 0.6182], ["O", 0.5343, 0.6445, 0.6204], ["O", 0.2191, 0.4102, 0.741], ["O", 0.7467, 0.1656, 0.813], ["O", 0.2231, 0.6417, 0.7275], ["O", 0.1297, 0.8061, 0.5777], ["Ba", 0.2993, 0.8166, 0.9282], ["P", 0.5279, 0.5145, 0.6079], ["O", 0.4217, 0.8821, 0.8791], ["O", 0.2065, 0.8652, 0.7437], ["Ba", 0.4122, 0.8035, 0.6158], ["O", 0.3156, 0.6482, 0.5772], ["O", 0.0551, 0.4277, 0.6365], ["P", 0.4956, 0.1653, 0.9564], ["O", 0.1567, 0.3133, 0.9662], ["O", 0.6363, 0.1071, 0.8589], ["O", 0.1833, 0.3196, 0.5786], ["O", 0.0549, 0.4793, 0.7648], ["Ba", 0.8552, 0.3759, 0.9315], ["O", 0.0176, 0.8379, 0.9276], ["Ba", 0.9052, 0.1124, 0.849], ["O", 0.5527, 0.3149, 0.713], ["O", 0.8685, 0.6975, 0.9678], ["O", 0.4689, 0.057, 0.8196], ["Ba", 0.3383, 0.4777, 0.9361]]}, "definitions": "The barrier for holes is the channel's valence edge less the insulator's, and that for electrons is the insulator's conduction edge less the channel's. By our own rule, the glass's valence edge passes over one filled level for every 20 anions, which in oxides usually puts it 0.2 to 0.7 eV under the highest, and with nitrogen can put it further. Its conduction edge passes over up to as many empty levels that are spread over fewer than ten atoms.", "run_times": ["r²SCAN and HSE06 on the channel's crystal (8 atoms): 8 s on 16 vCPUs (Intel Xeon).", "melt, quench and vibrations of the glass with PET-MAD, 6 runs (99 atoms): 2,011 to 3,198 s each on 4 vCPUs (AMD EPYC).", "r²SCAN relaxation of the glass in the DFT code, 6 runs (99 atoms): 375 to 637 s each on 16 vCPUs (AMD EPYC, Intel Xeon).", "levels of the glass in the DFT code, once with HSE06 and twice with dielectric-dependent PBE0, 6 runs (99 atoms): 224 to 666 s each on 16 vCPUs (AMD EPYC, Intel Xeon).", "melt and quench of the insulator on the channel with PET-MAD, 10 runs (279 atoms): 1,314 to 1,644 s each on 16 vCPUs (AMD EPYC).", "r²SCAN relaxation of the stack in the DFT code, 10 runs (375 atoms): 294 to 731 s each on 16 vCPUs (Intel Xeon)."]}